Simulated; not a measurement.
{"formula": "Bi6Cu3S10I", "space_group": "Pnma", "property": "relaxed structure and ground state", "method": {"name": "PBEsol", "program": "dft", "in_general": "The crystal is relaxed with density functional theory in a plane-wave PAW code, using PBEsol, a GGA functional, with spin. DFT starts from a learned potential's guess (PET-MAD or PET-OMat) where that lies near the starting structure, and from the starting structure too where the guess goes far. A few collinear magnetic orders are tried wherever a moment survives, and the relaxation keeps the starting symmetry unless such an order lowers it. All this is at 0 K, for perfectly ordered crystals, without zero-point energy, spin–orbit coupling, a Hubbard U or long-range dispersion forces.", "caveats": ["Spin–orbit coupling, which is left out, may narrow or close this gap. In our tests on 266 insulators with bismuth, pooled over methods from PBE and r²SCAN to hybrids and G₀W₀, it took 0.45 eV off the gap in the median, and up to 1.7."]}, "structure": {"cell": {"a": 17.253, "b": 3.96, "c": 27.078}, "sites": [["Bi", "4c", 0.0093, 0.25, 0.1474], ["Bi", "4c", 0.1351, 0.25, 0.7407], ["Bi", "4c", 0.2455, 0.25, 0.347], ["Bi", "4c", 0.3372, 0.25, 0.074], ["Bi", "4c", 0.3991, 0.25, 0.506], ["Bi", "4c", 0.4532, 0.25, 0.9366], ["Cu", "4c", 0.0571, 0.25, 0.3119], ["Cu", "4c", 0.3176, 0.25, 0.6137], ["Cu", "4c", 0.3406, 0.25, 0.7515], ["S", "4c", 0.0305, 0.25, 0.9456], ["S", "4c", 0.0842, 0.25, 0.5124], ["S", "4c", 0.1362, 0.25, 0.0779], ["S", "4c", 0.1422, 0.25, 0.8384], ["S", "4c", 0.1943, 0.25, 0.6365], ["S", "4c", 0.2384, 0.25, 0.2501], ["S", "4c", 0.3772, 0.25, 0.8324], ["S", "4c", 0.4001, 0.25, 0.6789], ["S", "4c", 0.4733, 0.25, 0.2514], ["S", "4c", 0.478, 0.25, 0.1166], ["I", "4c", 0.2508, 0.25, 0.9545]], "relaxed_in": "PBEsol", "starting_structure": "a measured one from the Crystallography Open Database", "before_relaxation": {"space_group": "Pnma", "cell": {"a": 17.476, "b": 4.008, "c": 27.391}, "sites": [["Bi", "4c", 0.0088, 0.25, 0.1457], ["Bi", "4c", 0.136, 0.25, 0.7421], ["Bi", "4c", 0.2433, 0.25, 0.345], ["Bi", "4c", 0.336, 0.25, 0.0738], ["Bi", "4c", 0.3998, 0.25, 0.5067], ["Bi", "4c", 0.4566, 0.25, 0.9375], ["Cu", "4c", 0.0509, 0.25, 0.3115], ["Cu", "4c", 0.3174, 0.25, 0.6191], ["Cu", "4c", 0.3503, 0.25, 0.7523], ["S", "4c", 0.0297, 0.25, 0.9464], ["S", "4c", 0.0836, 0.25, 0.5116], ["S", "4c", 0.1372, 0.25, 0.0764], ["S", "4c", 0.1425, 0.25, 0.8371], ["S", "4c", 0.1929, 0.25, 0.635], ["S", "4c", 0.24, 0.25, 0.2498], ["S", "4c", 0.3757, 0.25, 0.834], ["S", "4c", 0.4068, 0.25, 0.679], ["S", "4c", 0.4705, 0.25, 0.2522], ["S", "4c", 0.4746, 0.25, 0.1147], ["I", "4c", 0.2506, 0.25, 0.9546]]}}, "values": {"volume_Å3_per_atom": 23.13, "density_g_per_cm3": 6.79, "formation_energy_eV_per_atom": -0.353, "band_gap_eV": 0.53, "least_direct_gap_eV": 0.55, "magnetic_order": "none"}, "measured": ["Measured at an unlisted temperature: a = 17.476 Å, b = 4.008 Å and c = 27.391 Å (Liang et al., Journal of Solid State Chemistry, 2015; COD 1561613). The relaxed volume is 3.6% smaller. In the measured cell, the relaxed fractional coordinates put every atom within 0.18 Å of its measured place."], "notes_on_the_results": {"notes": ["Relaxed Bi₆Cu₃S₁₀I: space group Pnma, 80 atoms in the primitive cell, 23.13 Å³ per atom, 6.79 g/cm³", "Neighbours: Bi1 has 8 S (4 at 2.66 to 2.89 and 4 at 3.28 to 3.30 Å). Bi2 has 6 S at 2.65 to 3.00 Å [BiS₆ octahedron, uneven bonds, angles 80 to 109°]. Bi3 and Bi5 have 5 S at 2.62 to 2.93 Å, 1 Cu at 3.24 to 3.39 Å and 2 I at 3.52 to 3.54 Å. Bi4 has 5 S (2 at 2.66, 1 at 2.69 and 2 at 2.92 Å), 2 Cu at 3.49 Å and 1 I at 3.56 Å [1 more S at 3.47 Å]. Bi6 has 6 S at 2.65 to 3.11 Å and 1 I at 3.52 Å. Cu1 and Cu3 have 4 S at 2.22 to 2.40 Å [CuS₄, with angles of 95 to 136°]. Cu2 has 4 S (1 at 2.22, 1 at 2.27 and 2 at 2.34 Å) and 1 Bi at 3.24 Å [CuS₄, with angles of 96, 113, 115 and 116°]. S1 and S4 have 5 Bi (3 at 2.62 to 2.84 and 2 at 3.28 to 3.30 Å). S2 has 5 Bi (1 at 2.65 and 4 at 2.92 Å). S3 has 2 Cu at 2.34 Å (115° apart) and 3 Bi (2 at 2.84 and 1 at 2.89 Å). S5 has 1 Cu at 2.22 Å and 3 Bi (2 at 2.66 and 1 at 3.00 Å). S6 has 2 Cu at 2.40 Å and 3 Bi (1 at 2.63 and 2 at 2.96 Å). S7 has 3 Cu (1 at 2.28 and 2 at 2.35 Å) and 3 Bi (2 at 2.93 and 1 at 3.11 Å). S8 has 2 Cu at 2.22 and 2.27 Å (114° apart) and 2 Bi at 2.66 Å. S9 and S10 have 1 Cu at 2.24 to 2.37 Å and 3 Bi at 2.69 to 2.81 Å. I has 6 Bi (3 at 3.52, 2 at 3.54 and 1 at 3.56 Å). The shortest Cu–Cu distance is 3.12 Å and Bi–Bi 3.96 Å.", "Formation energy: −0.353 eV per atom, from rhombohedral Bi (space group R-3m), fcc Cu (space group Fm-3m), orthorhombic S₈ (space group Fddd) and solid I₂ (space group Cmce).", "Magnetism: no moments survive from a start with parallel spins.", "Band gap (PBEsol): 0.53 eV, indirect, from a point near k = (0.28, 0, 0) to Γ. At their nearest, the two edges' k-points lie 0.10 Å⁻¹ apart. The least direct gap is 0.55 eV, at Γ. Spin–orbit coupling, which is left out, may narrow or close this gap. In our tests on 266 insulators with bismuth, pooled over methods from PBE and r²SCAN to hybrids and G₀W₀, it took 0.45 eV off the gap in the median, and up to 1.7. Here k is in the reciprocal axes of the conventional cell."]}, "run_times": {"this_calculation": ["The learned potential PET-MAD, first guess at the structure, which DFT may not use (80 atoms): 14 s on 4 vCPUs (AMD EPYC).", "PBEsol single point, 2 runs (80 atoms): 65 s (8 k-points, spin-polarised) and 70 s (48 k-points) on 16 vCPUs (AMD EPYC).", "PBEsol relaxation, 2 runs (80 atoms): 52 s (24 k-points, 2 steps) and 2.5 min (12 k-points, 12 steps) on 16 vCPUs (AMD EPYC).", "PBEsol single point with band energies, 2 runs (80 atoms, 14 k-points): 74 s (bands at 12 k-points) and 1.8 min (bands at 39 k-points) on 16 vCPUs (AMD EPYC).", "Together these used 2.3 vCPU-hours."]}}